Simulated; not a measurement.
{"formula": "Mn(N2H5)2(SO4)2", "space_group": "P-1", "property": "band gap and magnetic moments under pressure", "method": {"name": "r²SCAN+U+rVV10 (U = 1.7 eV on Mn), from cells of slightly less and more volume with the shape and atoms relaxed, at 0 K", "program": "dft", "known_error": "In our tests of r²SCAN on nine mostly stiff crystals without moments, the gap's dE/d ln V was on average 1.0 eV from the measured one and its dE/dP 7 meV per GPa, though a soft crystal's error per GPa can be many times that, and those tests say nothing of a magnet's slopes."}, "notes": ["Its molecules, chains or layers are only weakly bound to one another, so the modulus, and any slope per GPa, is rough.", "The remaining notes are on the crystal's structure and ground state.", "In our tests on oxides of divalent Mn or Ni, the gap in r²SCAN with a U was mostly too narrow, by up to 1.8 eV.", "r²SCAN+U+rVV10 can choose the wrong magnetic order, or give one to a crystal that really has none."], "caution": "Some of these results are doubtful; see the notes after them.", "structure": {"cell": {"a": 5.406, "b": 5.767, "c": 7.332, "alpha": 93.44, "beta": 104.29, "gamma": 99.07}, "sites": [["Mn", "1a", 0, 0, 0], ["N", "2i", 0.0697, 0.8211, 0.2674], ["N", "2i", 0.2666, 0.6756, 0.2872], ["H", "2i", 0.0951, 0.287, 0.7215], ["H", "2i", 0.1279, 0.9349, 0.3884], ["H", "2i", 0.2206, 0.5496, 0.1739], ["H", "2i", 0.2888, 0.5969, 0.4129], ["H", "2i", 0.4387, 0.7856, 0.2888], ["S", "2i", 0.3605, 0.7431, 0.7788], ["O", "2i", 0.1639, 0.7183, 0.8909], ["O", "2i", 0.3077, 0.5275, 0.6446], ["O", "2i", 0.3393, 0.9518, 0.6721], ["O", "2i", 0.3766, 0.2353, 0.0919]], "relaxed_in": "r²SCAN+U+rVV10 (U = 1.7 eV on Mn)", "starting_structure": "a measured one from the Crystallography Open Database"}, "values": {"gap_slope_with_pressure_meV_per_GPa": -15.1, "gap_slope_with_log_volume_eV": 0.6, "least_direct_gap_slope_with_log_volume_eV": 0.54, "log_moment_slope_with_log_volume": 0.01, "hydrostatic_bulk_modulus_GPa": 39.9}, "ground_state": {"method": "r²SCAN+U+rVV10", "program": "dft", "energy_above_hull_meV_per_atom": 91, "band_gap_eV": 4.5, "magnetic_order": "antiferromagnetic"}, "notes_on_the_results": {"notes": ["With 2% less and more volume (steps of 0.02 in ln V), and the shape and atoms relaxed, in the same magnetic order, the pressure changes by +0.84 and −0.76 GPa, which is a bulk modulus of 39.9 GPa. Each 1% of volume changes a by 0.12%, b by 0.51% and c by 0.33%, and the angles too.", "The r²SCAN+U+rVV10 gap changes by −13 meV when squeezed and by +11 meV when stretched, so dE/d ln V is 0.60 eV and dE/dP is −15.1 meV per GPa.", "The least direct gap changes by −12 meV when squeezed and by +10 meV when stretched, so its dE/d ln V is 0.54 eV and its dE/dP is −13.6 meV per GPa.", "The integral of the spin density's size, which is 0.20 μB per atom, changes by −0.02% when squeezed and by +0.02% when stretched, so d ln m/d ln V is 0.01.", "A slope of under 1 eV in the volume is within the method's error, so even its sign is unsure."]}, "run_times": {"this_property": ["r²SCAN+U+rVV10 relaxation in a fixed cell, 11 runs (50 atoms, 96 k-points, spin-polarised): from 39 s (2 steps) to 2.0 min (8 steps) on 16 vCPUs (AMD EPYC), summing to 14 min.", "r²SCAN+U+rVV10 single point with band energies, 3 runs (50 atoms, 96 k-points, bands at 76 k-points, spin-polarised): 45 to 48 s each on 16 vCPUs (AMD EPYC), summing to 2.3 min.", "Together these used 4.5 vCPU-hours."]}}